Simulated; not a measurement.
{"material": "amorphous SiO₂/largely crystalline HfO₂ with an oxide layer of 75% Pb and 25% Ce", "family": "dipole layers between amorphous silica and largely crystalline hafnia", "design": {"dopant": "Pb", "codopant": "Ce", "share": 25}, "added_cations_1e14_per_cm2": {"Ce": 1.81, "Pb": 5.44}, "method": "Learned potentials made this structure. NEP89 quenched the two films, and PET-MAD relaxed them, and then, with every mass set to 25 u, melted the middle of the stack at 5000 K, held it at 3200 K for 4.5 ps, cooled it to 1400 K in 9 ps and then to 100 K, and relaxed it. r²SCAN at 500 eV (PAW, Γ point, dipole correction) then relaxed it for up to 12 steps, towards 0.12 eV/Å. Atoms tagged 0 stayed where the potentials put them, and those tagged 2 moved as one body. The undoped stacks' and crystalline oxides' values were calculated beforehand in the DFT code, with the same PAW files. A threshold shift is the vacuum step of a blank, which is the same stack with a layer of HfO₂, less this stack's.", "check_against_measurements": "This method missed its check: for six elements, differences between mean shifts were 0.32 V off, where 0.25 was allowed and predicting no change gives 0.44. That supports a large change's direction, and not its size. The other quantities are unchecked. No measured shift was compared for Ce. No measured shift was compared for Pb.", "limits": "There is no silicon channel, gate metal or fixed charge, and the layer was put at the interface by hand. The potentials have no explicit long-range electrostatics. PET-MAD's energies favour large dipoles more than r²SCAN's do, so it probably exaggerates differences between layers. The slab's free faces can set its gap. The melt's height is fixed by an assumed volume for each oxide, which the added thickness mostly repeats.", "note": "This is one small glass. Its step scatters from glass to glass by 0.6 to 1.2 V, depending on the layer, so only the mean of many is a prediction. A state's shares are as the DFT code divides it among the atoms, and another division would give other shares.", "zero_of_the_shifts": "The blank only adds HfO₂ to HfO₂, which should shift nothing, yet its vacuum step lies 0.26 ± 0.05 V from that of the stack with no layer, for an unknown cause. So the zero of these shifts is unsure by about that much, and those from the blank were mostly more negative than the measured ones.", "threshold_shift_of_all_cells_V": {"mean": -0.707, "standard_error": 0.065, "cells": 122, "mean_from_the_stack_with_no_layer": -0.448}, "r2SCAN": {"vacuum_step_hafnia_less_silica_eV": -0.694, "slab_gap_eV": 0.546, "highest_filled_state_shares": {"O": 0.72, "Si": 0.02, "Hf": 0.02, "Ce": 0.01, "Pb": 0.23}, "lowest_empty_state_shares": {"O": 0.05, "Si": 0.0, "Hf": 0.0, "Ce": 0.95, "Pb": 0.0}, "threshold_shift_V": -1.147, "largest_force_left_eV_per_angstrom": 0.079, "dopants": {"Ce": {"effective_coordination_number": 5.94, "oxygen_bond_angstrom": 2.3, "share_of_its_oxygens_on_Si": 0.46, "share_of_its_oxygens_on_Hf": 0.69}, "Pb": {"effective_coordination_number": 3.88, "oxygen_bond_angstrom": 2.382, "share_of_its_oxygens_on_Si": 0.48, "share_of_its_oxygens_on_Hf": 0.67}}, "Si_O_Si_bridges": 39, "oxygens_on_one_Si": 18, "O_O_bonds": 0}, "structure_from_the_learned_potentials": {"cell_angstrom": [10.5, 10.5, 30.0], "elements": "O Si O Si O O Si Si O Si O Si O O O O Si O O O O Si Si O O O Si O O O O O Si O O O O Si O O O O Si O O Si Si Si O O O Si O O Si O O O O O O Si Si O O O O O Si Si Si Si O Hf O O Hf O O O Hf Hf O O O Hf O Hf O Hf O O Hf O O O O Hf O O O O O Hf Hf O O Hf Hf O O Hf Hf O Hf O O Hf O O O O O O O O Hf O Hf O Hf O O O O O O Hf O O O Hf Hf Hf O O O O O O O Ce Pb Pb Pb Pb Pb O Pb Ce O O", "tags": "001110000111110001010111100110010101011101101011111100110110000000000011112222222112121111212222121111112121222222222121111222211122121211112111111111111111111111", "positions_angstrom": [[10.264, 2.8, 5.607], [2.263, 7.018, 7.151], [2.131, 5.034, 12.946], [5.771, 9.771, 12.773], [3.399, 6.616, 11.232], [3.798, 2.827, 8.396], [10.419, 5.594, 7.647], [8.931, 3.667, 6.116], [3.517, 6.931, 6.148], [7.63, 4.035, 19.916], [4.208, 0.95, 10.126], [4.67, 2.488, 9.81], [7.594, 4.11, 11.363], [4.122, 8.828, 9.999], [2.628, 7.058, 8.732], [5.298, 7.05, 7.972], [6.586, 6.3, 8.564], [4.914, 8.418, 13.024], [7.691, 7.498, 8.629], [8.847, 6.467, 10.736], [1.378, 5.684, 6.968], [8.428, 2.031, 13.618], [4.427, 1.528, 14.511], [9.004, 2.392, 10.017], [2.251, 5.826, 15.997], [4.754, 1.205, 6.455], [3.985, 2.627, 6.792], [6.126, 9.972, 11.181], [5.79, 2.267, 15.027], [5.816, 10.239, 8.425], [1.142, 0.468, 6.237], [1.774, 0.673, 13.455], [9.658, 3.0, 8.677], [3.8, 2.842, 13.742], [2.437, 2.69, 6.243], [10.084, 9.718, 13.705], [10.167, 6.987, 8.423], [7.502, 5.727, 11.244], [4.645, 5.799, 13.47], [4.889, 0.505, 13.326], [7.506, 3.908, 5.329], [0.398, 0.209, 11.237], [5.094, 10.098, 9.925], [3.308, 9.922, 7.547], [9.941, 1.835, 13.045], [5.055, 7.336, 6.385], [0.542, 9.54, 10.138], [9.063, 7.494, 9.479], [6.352, 5.892, 10.106], [6.34, 2.403, 9.755], [9.537, 8.92, 10.012], [3.199, 6.29, 12.819], [1.452, 8.335, 6.643], [1.031, 9.946, 8.644], [2.954, 7.732, 10.169], [4.363, 3.437, 11.07], [5.306, 8.948, 6.161], [1.582, 8.431, 10.692], [7.109, 6.129, 12.743], [5.923, 6.235, 5.519], [10.247, 4.506, 8.829], [1.723, 9.815, 7.222], [6.281, 4.722, 6.091], [6.855, 5.044, 7.58], [4.933, 3.802, 6.163], [8.547, 2.899, 7.498], [9.44, 5.187, 6.426], [0.447, 2.175, 8.092], [0.943, 2.064, 6.522], [4.836, 10.209, 7.12], [0.297, 0.416, 12.876], [7.585, 2.585, 10.782], [0.574, 5.465, 21.014], [8.758, 9.45, 15.293], [0.612, 6.423, 24.607], [0.607, 8.864, 24.669], [9.361, 2.476, 24.246], [2.358, 6.472, 22.648], [4.107, 6.421, 24.606], [2.359, 1.224, 22.664], [2.358, 7.718, 24.238], [4.314, 4.168, 19.19], [9.476, 10.497, 18.95], [9.358, 9.197, 22.856], [5.489, 6.82, 15.884], [5.861, 2.476, 24.246], [6.304, 3.407, 19.161], [7.671, 9.295, 19.104], [7.045, 9.346, 13.717], [4.118, 9.446, 19.074], [5.855, 6.476, 22.648], [3.861, 7.934, 20.463], [0.611, 5.059, 23.13], [2.359, 3.942, 22.849], [7.61, 8.864, 24.671], [0.609, 3.621, 24.665], [0.597, 0.032, 21.094], [9.358, 7.72, 24.239], [2.838, 2.801, 18.645], [8.278, 0.982, 14.854], [7.567, 0.033, 20.853], [7.67, 9.856, 17.017], [5.552, 5.911, 18.79], [5.743, 6.908, 20.507], [4.109, 10.311, 23.147], [0.007, 9.242, 16.486], [9.362, 6.472, 22.652], [9.402, 6.552, 20.28], [7.61, 10.312, 23.149], [5.86, 3.947, 22.851], [7.61, 1.179, 24.624], [2.359, 2.474, 24.247], [0.609, 10.311, 23.147], [9.363, 3.942, 22.847], [7.612, 5.058, 23.128], [0.612, 1.177, 24.623], [4.107, 8.863, 24.667], [9.525, 1.206, 20.602], [4.11, 1.177, 24.622], [9.062, 7.828, 18.556], [8.775, 4.895, 19.117], [4.314, 2.714, 20.687], [7.322, 5.202, 21.023], [5.86, 9.201, 22.859], [7.612, 3.621, 24.661], [5.86, 1.228, 22.664], [5.858, 7.719, 24.238], [4.226, 0.107, 20.913], [6.245, 7.37, 14.109], [2.158, 10.259, 18.811], [4.109, 5.058, 23.13], [2.358, 9.197, 22.856], [4.146, 5.377, 20.994], [9.36, 1.223, 22.666], [3.437, 8.245, 17.613], [7.607, 6.424, 24.602], [5.697, 0.482, 18.788], [2.294, 6.524, 20.504], [0.388, 2.496, 20.129], [7.97, 2.612, 20.635], [4.108, 3.62, 24.663], [3.799, 6.344, 17.04], [5.881, 1.491, 20.516], [0.427, 9.226, 18.44], [7.461, 1.783, 12.217], [7.711, 7.718, 20.633], [2.395, 7.453, 13.627], [4.344, 4.293, 17.083], [0.732, 7.697, 19.794], [2.822, 5.655, 18.81], [7.934, 3.501, 14.079], [5.843, 3.893, 13.362], [7.074, 1.627, 16.842], [2.254, 9.566, 15.036], [2.479, 3.233, 16.47], [2.287, 2.952, 12.03], [0.758, 6.158, 14.432], [5.898, 8.413, 19.026], [7.439, 6.23, 17.092], [2.283, 1.588, 20.347], [3.586, 0.944, 15.728], [8.047, 7.561, 15.201]]}, "structure_after_r2SCAN": {"cell_angstrom": [10.5, 10.5, 30.0], "elements": "O Si O Si O O Si Si O Si O Si O O O O Si O O O O Si Si O O O Si O O O O O Si O O O O Si O O O O Si O O Si Si Si O O O Si O O Si O O O O O O Si Si O O O O O Si Si Si Si O Hf O O Hf O O O Hf Hf O O O Hf O Hf O Hf O O Hf O O O O Hf O O O O O Hf Hf O O Hf Hf O O Hf Hf O Hf O O Hf O O O O O O O O Hf O Hf O Hf O O O O O O Hf O O O Hf Hf Hf O O O O O O O Ce Pb Pb Pb Pb Pb O Pb Ce O O", "tags": "001110000111110001010111100110010101011101101011111100110110000000000011112222222112121111212222121111112121222222222121111222211122121211112111111111111111111111", "positions_angstrom": [[10.264, 2.8, 5.607], [2.263, 7.018, 7.151], [1.963, 4.98, 12.791], [5.649, 9.775, 12.654], [3.346, 6.554, 11.152], [3.798, 2.827, 8.396], [10.419, 5.594, 7.647], [8.931, 3.667, 6.116], [3.517, 6.931, 6.148], [7.208, 4.113, 19.507], [4.174, 0.943, 10.089], [4.673, 2.466, 9.781], [7.657, 4.081, 11.225], [4.096, 8.824, 9.983], [2.628, 7.058, 8.732], [5.298, 7.05, 7.972], [6.586, 6.3, 8.564], [4.831, 8.392, 12.82], [7.691, 7.498, 8.629], [8.825, 6.471, 10.738], [1.378, 5.684, 6.968], [8.296, 2.069, 13.475], [4.266, 1.442, 14.397], [8.996, 2.317, 9.971], [1.899, 5.817, 15.693], [4.754, 1.205, 6.455], [3.985, 2.627, 6.792], [6.12, 9.988, 11.103], [5.647, 2.2, 14.849], [5.816, 10.239, 8.425], [1.142, 0.468, 6.237], [1.613, 0.848, 13.393], [9.658, 3.0, 8.677], [3.614, 2.793, 13.691], [2.437, 2.69, 6.243], [9.939, 9.778, 13.518], [10.167, 6.987, 8.423], [7.491, 5.681, 11.2], [4.494, 5.688, 13.362], [4.719, 0.498, 13.142], [7.506, 3.908, 5.329], [0.384, 0.28, 11.149], [5.061, 10.093, 9.887], [3.308, 9.922, 7.547], [9.803, 1.927, 12.88], [5.055, 7.336, 6.385], [0.527, 9.553, 10.125], [9.061, 7.496, 9.479], [6.325, 5.875, 10.089], [6.326, 2.397, 9.638], [9.528, 8.919, 10.017], [3.059, 6.21, 12.714], [1.452, 8.335, 6.643], [1.031, 9.946, 8.644], [2.927, 7.737, 10.161], [4.427, 3.375, 11.094], [5.306, 8.948, 6.161], [1.565, 8.447, 10.697], [6.987, 6.022, 12.673], [5.923, 6.235, 5.519], [10.247, 4.506, 8.829], [1.723, 9.815, 7.222], [6.281, 4.722, 6.091], [6.855, 5.044, 7.58], [4.933, 3.802, 6.163], [8.547, 2.899, 7.498], [9.44, 5.187, 6.426], [0.447, 2.175, 8.092], [0.943, 2.064, 6.522], [4.836, 10.209, 7.12], [0.176, 0.505, 12.772], [7.559, 2.56, 10.678], [0.164, 5.523, 20.586], [8.577, 9.47, 15.09], [0.176, 6.492, 24.17], [0.171, 8.934, 24.232], [8.926, 2.546, 23.809], [1.922, 6.541, 22.211], [3.672, 6.491, 24.168], [1.923, 1.294, 22.227], [1.922, 7.787, 23.8], [3.91, 4.23, 18.762], [8.972, 10.676, 18.536], [8.923, 9.266, 22.418], [5.277, 6.903, 15.632], [5.425, 2.546, 23.809], [5.905, 3.487, 18.726], [7.242, 9.367, 18.774], [6.899, 9.384, 13.62], [3.769, 9.538, 18.626], [5.42, 6.545, 22.211], [3.428, 8.016, 19.992], [0.175, 5.128, 22.693], [1.923, 4.012, 22.412], [7.174, 8.934, 24.234], [0.174, 3.69, 24.228], [0.128, 0.037, 20.575], [8.923, 7.79, 23.802], [2.38, 2.94, 18.223], [8.189, 1.028, 14.7], [7.143, 0.115, 20.492], [7.313, 9.844, 16.671], [5.115, 5.984, 18.364], [5.31, 6.975, 20.091], [3.673, 10.38, 22.71], [-0.247, 9.336, 16.328], [8.926, 6.542, 22.215], [9.006, 6.629, 19.937], [7.175, 10.382, 22.712], [5.425, 4.016, 22.414], [7.175, 1.248, 24.186], [1.924, 2.544, 23.81], [0.173, 10.38, 22.71], [8.927, 4.012, 22.41], [7.177, 5.128, 22.691], [0.177, 1.247, 24.186], [3.672, 8.932, 24.23], [9.095, 1.338, 20.19], [3.675, 1.246, 24.185], [8.667, 7.904, 18.242], [8.407, 4.945, 18.763], [3.901, 2.782, 20.25], [6.854, 5.279, 20.588], [5.425, 9.27, 22.422], [7.177, 3.691, 24.224], [5.424, 1.298, 22.227], [5.423, 7.788, 23.8], [3.833, 0.186, 20.461], [6.139, 7.375, 13.933], [1.817, 10.353, 18.418], [3.673, 5.128, 22.693], [1.922, 9.267, 22.419], [3.715, 5.442, 20.568], [8.924, 1.293, 22.229], [3.136, 8.368, 17.083], [7.172, 6.494, 24.164], [5.39, 0.523, 18.403], [1.893, 6.591, 20.084], [-0.011, 2.599, 19.79], [7.524, 2.702, 20.256], [3.673, 3.689, 24.226], [3.514, 6.418, 16.667], [5.48, 1.57, 20.117], [0.026, 9.414, 18.3], [7.332, 1.776, 12.102], [7.269, 7.79, 20.265], [2.309, 7.415, 13.491], [3.997, 4.349, 16.655], [0.321, 7.795, 19.5], [2.449, 5.768, 18.375], [7.734, 3.522, 13.923], [5.639, 3.814, 13.198], [6.951, 1.629, 16.648], [2.028, 9.555, 15.012], [2.098, 3.4, 16.015], [2.156, 2.855, 11.934], [0.493, 6.259, 14.09], [5.499, 8.458, 18.618], [7.255, 6.306, 16.853], [1.894, 1.679, 19.912], [3.498, 0.77, 15.604], [7.957, 7.54, 14.96]]}, "run_times": ["melt and quench of 2 cells with the learned potential PET-MAD, 64 runs (162 atoms): 2,190 to 7,304 s each on 4 vCPUs (AMD EPYC, Intel Xeon).", "r²SCAN relaxation, 128 runs (162 atoms): 320 to 14,587 s each on 16 vCPUs (AMD EPYC, Intel Xeon).", "HSE06 single point, 3 runs (162 atoms): 591 to 923 s each on 16 vCPUs (AMD EPYC)."]}